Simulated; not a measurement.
{"formula": "NaVIO6", "space_group": "P312", "property": "magnetic ground state among collinear orders", "method": {"name": "r²SCAN", "program": "dft", "known_error": "On insulators without a U in our tests, it told rightly whether a magnet has a net moment or is an antiferromagnet in 124 of 135, missed measured ordered moments by 0.4 μB on average, and gave an order to 9 of 22 that really have none. Its competing phases and elements may have used any of our builds. Put on one zero, their energies agreed within 0.13 meV per atom in nine of ten, but about one magnetic run in fifty ended in another state."}, "notes": ["The moments are spins alone, and a site's is that within a sphere whose radius is about 0.4 of its atom's shortest bond.", "The values with spin–orbit coupling rest on a further run, with no atom moved and the spins started along c. All the others leave it out."], "caution": "Some of these results are doubtful; see the notes after them.", "structure": {"cell": {"a": 5.103, "c": 5.118}, "sites": [["Na", "1a", 0, 0, 0], ["V", "1d", "1/3", "2/3", 0.5], ["I", "1f", "2/3", "1/3", 0.5], ["O", "6l", 0.388, 0.0045, 0.7087]], "relaxed_in": "r²SCAN", "starting_structure": "a calculated one from the Alexandria database"}, "values": {"magnetic_order": "antiferromagnetic", "kind_of_order_is_decided_in_this_method": true, "net_moment_μB_per_formula_unit": 0.0, "site_moments_μB": {"V": [0.72, -0.72]}, "with_spin_orbit": {"sizes_of_spin_moments_μB": {"V": 0.72}}, "without_it_on_the_same_k_points": {"sizes_of_spin_moments_μB": {"V": 0.72}}, "list_of_orders": [{"order": "the ground state's order (spins opposed in 2/3 of the V–V pairs at 5.10 Å and all at 5.12 Å)", "energy_meV_per_magnetic_atom": -15.9}, {"order": "spins opposed in 2/3 of the V–V pairs at 5.10 Å and half at 5.12 Å", "energy_meV_per_magnetic_atom": -15.7}, {"order": "spins opposed in 2/3 of the V–V pairs at 5.10 Å and none at 5.12 Å", "energy_meV_per_magnetic_atom": -15.6}, {"order": "spins opposed in none of the V–V pairs at 5.10 Å and all at 5.12 Å", "energy_meV_per_magnetic_atom": -0.2}, {"order": "parallel spins", "energy_meV_per_magnetic_atom": 0}]}, "ground_state": {"method": "r²SCAN", "program": "dft", "energy_above_hull_meV_per_atom": 98}, "notes_on_the_results": {"notes": ["By their coarse meshes of k-points, the list's energies can be several meV off.", "Spins are opposed in 2/3 of the V–V pairs at 5.10 Å and in all at 5.12 Å. The spins form alternating (101) layers, 3.3 Å apart.", "This is the lowest state found from eight collinear starts. The list's distances and energies, per V, are from rougher runs with fewer k-points, on the structure relaxed from parallel spins. With the two compared states relaxed and with the full k-points, this state lies 17.9 meV per V below parallel spins. The list leaves out the state without moments, which lies at +311.", "In its magnetic order, a distortion strains the crystal by up to 0.3% and shifts atoms by up to 0.01 Å, which is averaged out in the structure that is given. Before that averaging, V has 6 O (4 at 1.92 and 2 at 1.94 Å).", "Without a U, the gap in r²SCAN of a compound with moments on an open d shell can be several times too narrow."]}}